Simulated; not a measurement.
{"title": "Solution and diffusion of Ar in amorphous WSi₂", "host": "amorphous WSi₂", "guest": "Ar", "method": "Plane-wave PAW DFT in VASP 6.6.1, as means over periodic cells of 100 to 120 atoms that learned potentials quenched. The learned potential PET-MAD-S 1.6 mapped the guest's sites and hops. r²SCAN chose among them, and relaxed the lowest site and the highest saddle. PBEsol and RPBE are single points on those structures, scaled to their own volumes of the host, and may themselves prefer others. The searches, relaxations and vibrations used 400 eV, the k-point (¼, ¼, ¼), Gaussian smearing of 0.15 eV and, for most elements, cheaper PAW files. The final single points used 500 eV, a shifted 2×2×2 mesh and smearing of 0.1 eV, extrapolated to none, with the files Si, Ar_GW, W_sv. Atoms were moved without spin. r²SCAN's final run was repeated from starting moments for the glass alone, and for another structure if that or a rough test of its own gained over 0.01 eV. The lower counts, and the other methods have no spin. r²SCAN favours moments, so a few μB in a cell needn't mean that the real glass is magnetic. The potential's own forces on the glass alone were subtracted from it, and we added weak springs against the glass's rearrangements, which it puts too low. Sites and tops were ranked by DFT's single points, less the potential's estimate of their further relaxation, and it also chose the steps of DFT's relaxations. The highest saddle was converged on DFT's forces, has a negative curvature along its mode, and was relaxed to both sides. The energies of the other sites and tops are r²SCAN's single points at structures that the potential relaxed, and so are too high, and can lie over the converged saddle. The chain's neighbours and jumps are all the potential's, and its sample of places is spread evenly over the potential's ranking.", "lab_check": "This sort of case hasn't been checked against measurements. For H in metallic glasses, the same calculation mostly gave barriers that were too high, by 30 to 80%, and too low a D.", "known_errors": "Six cells with H, O or F were repeated in r²SCAN in four ways: on a 3×3×3 mesh, at 600 eV with more exact PAW files, relaxed on the final settings, and in a second program (our DFT code). The activation energy of diffusion moved by at most 0.08 eV or 6%, and the solution energy by at most 0.03 eV or 14% for H, and 0.11 eV or 3% for O and F. The search can err by more. A harder map, from another seed, changed neither energy in three cells with H. In six with O or F it left the solution energy alone, and changed the activation energy by −7 to +3%, or once by −13% through a fall of the glass's own. In three with Cl it moved the solution energy by −0.9 to +0.2 eV (up to 70%), and the activation energy by −8 to +39%. Relaxing four more sites in DFT gave a lower total energy in 2 of 12 cells with O or F, by 8 and 24% of the activation energy, perhaps through falls of the glass's own. No other guest had these tests. They came before a further search, with the guest in each host atom's place, which a cell names if it had it. Between the cells of one glass, the activation energy of diffusion has a standard deviation of about 15%. The solution energy's is 0.06 eV for H in alloys and 0.2 eV in nitrides and carbides (of a typical 0.4 eV), 0.2 to 0.3 eV for N, O and F (about 10%), 0.3 to 0.4 eV for B, C and Cl (35 to 50%), and 0.2, 0.45 and 0.7 eV for He, S and Ar (about 20%). Br's is 0.7 eV, as large as its typical value. A smaller difference between two hosts may be chance.", "the_host": {"cells": "3 periodic cells with no surface, chosen from four or five for a low energy and no strong Bragg peak, though so small a cell can be partly ordered or demixed. Learned potentials quenched them from the melt (NEP89, under 1 GPa, at about 2 and 10 K/ps). The learned PET-MAD-S 1.6 annealed each briefly and kept whichever of 580 or more local disturbances, swaps of unlike atoms among them, lowered it, and r²SCAN relaxed it to about zero stress, in our DFT code, which also gave its density and modulus. Such a glass can still settle further, and a deposited film can be more porous, less pure or crystalline.", "atoms_in_a_cell": {"Si": 72, "W": 36}, "density_g_cm3": 9.02, "rough_bulk_modulus_GPa": 180.0}, "definitions": "The guest is one added, neutral atom in a cell of fixed size. No atom is taken out, so a slow reaction with the film could end lower. Its solution energy is that of the lowest site found, over the glass and one atom's share of Ar gas, in the same method. The activation energy of permeation is that of the highest saddle on the lowest chain of hops found that repeats without end, in whichever direction is easiest, from the same zero, and can be negative. That of diffusion is the difference of the two. Both are for a dilute guest that has found the lowest site, with no pores, surfaces or other guests, and none of the three includes vibrations. A chain restores the glass once in each period, so any easier way that leaves it changed, as by trading places with its atoms, is missed. Sites at which the potential shows that the glass has had a fall of its own aren't used. Where DFT still finds that the glass's moves at the site or the saddle lower it without the guest, that energy counts from the lower glass. The guest's own damage can hide such a fall, and none is taken out of the total energies of the chain and the other places. Vibrations are the guest's own, harmonic, with the host held, and at the saddle the two highest count. All three can be real there, since the unstable mode also moves the host. A zero-point term is to be added to its energy. D can be off by several orders of magnitude, and by most when cold. It's the chain's mean squared jump times the quantum harmonic rate from the lowest site over the highest saddle, with no tunnelling, no other sites filled and no other saddles. Its mean over the cells is geometric. A partial volume comes from the rise in pressure and the host's rough bulk modulus, and so does the estimated change at a relaxed volume, which isn't included in any value. Neighbours are at most 15% farther than the nearest atom, or 28% once each distance is divided by the sum of the two covalent radii. atoms_near gives the x, y and z from the guest, in Å, of the atoms within 3.4 Å. Charges are Bader's.", "means_over_the_cells": {"solution_energy_eV": {"r²SCAN": 4.3, "PBEsol": 4.21, "RPBE": 4.59}, "activation_energy_of_permeation_eV": {"r²SCAN": 9.09, "PBEsol": 8.78, "RPBE": 8.97}, "activation_energy_of_diffusion_eV": {"r²SCAN": 4.79, "PBEsol": 4.56, "RPBE": 4.38}, "zero-point_terms_eV": {"r²SCAN": {"solution_energy": 0.04, "activation_energy_of_permeation": 0.03, "activation_energy_of_diffusion": -0.01}}, "log10_of_D_in_m²_per_s": {"25 °C": {"r²SCAN": -87.8, "PBEsol": -83.9, "RPBE": -80.9, "spread": 6.9}, "100 °C": {"r²SCAN": -71.5, "PBEsol": -68.4, "RPBE": -66.0, "spread": 5.5}, "400 °C": {"r²SCAN": -42.7, "PBEsol": -41.0, "RPBE": -39.6, "spread": 3.0}}, "log10_of_the_ideal_gas's_pressure_in_bar_that_half_fills_the_lowest_site": {"25 °C": {"r²SCAN": 79.8, "PBEsol": 78.4, "RPBE": 84.7, "spread": 6.4}, "100 °C": {"r²SCAN": 65.1, "PBEsol": 64.0, "RPBE": 69.1, "spread": 5.1}, "400 °C": {"r²SCAN": 39.1, "PBEsol": 38.5, "RPBE": 41.3, "spread": 2.8}}}, "methods_agree_on_the_sign_of": {"solution_energy": true, "activation_energy_of_permeation": true}, "methods'_spread_as_a_%_of_the_activation_energy_of_diffusion": 8, "by_cell": {"cell 1": {"search": "On the potential, 220 starts, 100 shakes of the lower sites and 619 rough paths gave sites at 106 places over 1 Å apart, and 12 saddles. No saddles were found to join 10 of the paths that were refined, which count by their highest points. In its further search for the lowest site, 540 starts had the guest in a host atom's place, and that atom in a hole beside it.", "solution_energy_eV": {"r²SCAN": 5.02, "PBEsol": 5.15, "RPBE": 5.44}, "activation_energy_of_permeation_eV": {"r²SCAN": 10.41, "PBEsol": 9.7, "RPBE": 10.02}, "activation_energy_of_diffusion_eV": {"r²SCAN": 5.39, "PBEsol": 4.55, "RPBE": 4.58}, "r²SCAN": {"lowest_site": {"neighbours_Å": "W 2.51, Si 2.82, Si 2.87", "charge_e": -0.14, "cell's_moment_μB": {"with_the_guest": 0.0, "glass_alone": 0.0}, "wavenumbers_per_cm": "192, 212, 262", "partial_volume_Å³": 29.9, "estimated_change_at_a_relaxed_volume_eV": -0.35, "host's_largest_move_Å": "Si 1.95", "without_the_guest": "the glass relaxes to another state, at +0.97 eV on the searches' settings", "atoms_near": "W -0.44 2.14 1.23; Si -2.40 -1.47 0.23; Si -0.20 -1.66 2.33; Si 1.95 1.46 1.59; Si -2.11 1.92 -0.84; Si 2.59 -1.47 -0.40; Si 0.57 -2.89 -0.78; Si 2.29 0.90 -1.84; Si -1.19 -0.78 -2.84; Si -0.01 2.72 -1.71; W 1.33 -1.34 -2.68; Si 2.58 -0.75 1.94"}, "highest_saddle": {"neighbours_Å": "W 2.39, Si 2.39", "charge_e": -0.21, "cell's_moment_μB": {"with_the_guest": 0.0, "glass_alone": 0.0}, "wavenumbers_per_cm": "156, 252, 315", "partial_volume_Å³": 28.2, "estimated_change_at_a_relaxed_volume_eV": -0.32, "host's_largest_move_Å": "Si 1.41", "without_the_guest": "the glass relaxes back", "atoms_near": "W -2.01 1.29 0.07; Si 1.46 1.46 -1.21; Si -1.15 -2.28 -1.14; Si -0.33 -0.14 2.83; Si 1.01 -2.78 0.01; Si -0.06 2.91 0.57; W -2.14 -1.72 1.37; W 1.22 -1.88 -2.41; Si 2.84 -1.43 1.01"}, "total_energies_over_the_lowest_site's_on_the_searches'_settings_eV": {"an_even_sample_of_the_places": [["8 Si, 9 W", 1.08], ["1 Si, 1 W", 1.58], ["8 Si, 7 W", 2.2], ["2 Si, 1 W", 3.2], ["4 Si, 1 W", 3.01], ["3 Si, 2 W", 3.81], ["2 Si, 2 W", 4.05], ["2 Si, 4 W", 4.3], ["3 W", 4.62], ["1 Si, 4 W", 5.18]], "one_period_of_the_chain": [{"from": "6 Si, 2 W", "site_eV": 2.91, "jump_Å": 1.1, "through": "1 Si, 1 W", "converged_saddle_eV": 5.54}, {"from": "1 Si, 1 W", "site_eV": 5.98, "jump_Å": 2.8, "through": "2 Si, 2 W", "converged_saddle_eV": 2.42}, {"from": "4 Si, 3 W", "site_eV": 2.72, "jump_Å": 0.4, "through": "4 Si, 3 W", "top_eV": 2.85}, {"from": "3 Si, 3 W", "site_eV": 2.85, "jump_Å": 2.3, "through": "6 Si, 4 W", "rough_path's_top_eV": 3.5}, {"from": "3 Si, 2 W", "site_eV": 1.71, "jump_Å": 0.1, "through": "3 Si, 2 W", "top_eV": 1.76}, {"from": "3 Si, 2 W", "site_eV": 1.76, "jump_Å": 0.4, "through": "2 Si, 2 W", "top_eV": 1.78}, {"from": "2 Si, 2 W", "site_eV": 1.76, "jump_Å": 2.1, "through": "2 Si, 2 W", "rough_path's_top_eV": 2.64}, {"from": "1 Si, 1 W", "site_eV": 1.58, "jump_Å": 2.4, "through": "2 Si, 2 W", "top_eV": 3.66}, {"from": "3 Si, 3 W", "site_eV": 2.53, "jump_Å": 2.0, "through": "2 Si, 1 W", "rough_path's_top_eV": 2.75}, {"from": "4 Si, 3 W", "site_eV": 2.47, "jump_Å": 0.7, "through": "4 Si, 3 W", "top_eV": 2.45}, {"from": "3 Si, 2 W", "site_eV": 2.27, "jump_Å": 0.3, "through": "1 Si, 2 W", "top_eV": 2.19}, {"from": "1 Si, 2 W", "site_eV": 0.82, "jump_Å": 0.2, "saddle": "none on the potential"}, {"from": "1 Si, 2 W", "site_eV": 0.95, "jump_Å": 1.0, "through": "5 Si, 1 W", "top_eV": 2.8}, {"from": "5 Si, 1 W", "site_eV": 2.6, "jump_Å": 3.8, "through": "3 Si, 3 W", "rough_path's_top_eV": 4.17}, {"from": "1 Si, 2 W", "site_eV": 2.39, "jump_Å": 3.3, "through": "2 Si, 2 W", "rough_path's_top_eV": 4.04}, {"from": "1 Si, 1 W", "site_eV": 2.55, "jump_Å": 2.0, "through": "7 Si, 4 W", "rough_path's_top_eV": 3.78}, {"from": "2 Si, 1 W", "site_eV": 0.73, "jump_Å": 1.2, "through": "3 Si, 2 W", "top_eV": 2.85}, {"from": "4 Si, 4 W", "site_eV": 2.52, "jump_Å": 1.8, "through": "4 Si, 3 W", "top_eV": 2.88}]}}}, "cell 2": {"search": "On the potential, 220 starts, 100 shakes of the lower sites and 565 rough paths gave sites at 120 places over 1 Å apart, and 25 saddles. No saddles were found to join 21 of the paths that were refined, which count by their highest points. In its further search for the lowest site, 540 starts had the guest in a host atom's place, and that atom in a hole beside it.", "solution_energy_eV": {"r²SCAN": 3.76, "PBEsol": 3.46, "RPBE": 4.0}, "activation_energy_of_permeation_eV": {"r²SCAN": 8.52, "PBEsol": 8.44, "RPBE": 8.57}, "activation_energy_of_diffusion_eV": {"r²SCAN": 4.75, "PBEsol": 4.98, "RPBE": 4.57}, "r²SCAN": {"lowest_site": {"neighbours_Å": "Si 2.72, Si 2.78, Si 2.86, Si 2.92, Si 3.05, Si 3.13, W 3.37, Si 3.37, Si 3.40, Si 3.42, Si 3.43, W 3.44, W 3.63, W 3.70, W 3.72, W 3.73, W 4.07, W 4.19", "charge_e": -0.13, "cell's_moment_μB": {"with_the_guest": 0.0, "glass_alone": 0.0}, "wavenumbers_per_cm": "165, 186, 283", "partial_volume_Å³": 11.6, "estimated_change_at_a_relaxed_volume_eV": -0.07, "host's_largest_move_Å": "Si 2.58", "without_the_guest": "the glass relaxes to another state, at +1.09 eV on the searches' settings", "atoms_near": "Si -1.06 -2.14 -1.29; Si 2.53 1.16 0.10; Si 0.72 2.69 -0.64; Si -1.88 -1.97 1.04; Si 1.92 0.25 2.36; Si -2.22 1.23 -1.83; W 1.00 2.66 1.80; Si 2.73 -0.86 -1.79; Si -3.08 1.08 0.94"}, "highest_saddle": {"neighbours_Å": "W 2.59, Si 2.61, Si 2.62, Si 2.65, Si 2.70, W 3.21, W 3.32", "charge_e": -0.19, "cell's_moment_μB": {"with_the_guest": 0.0, "glass_alone": 0.0}, "wavenumbers_per_cm": "48, 247, 296", "partial_volume_Å³": 35.0, "estimated_change_at_a_relaxed_volume_eV": -0.51, "host's_largest_move_Å": "Si 1.30", "without_the_guest": "the glass relaxes back", "atoms_near": "W 0.34 -2.50 0.61; Si -1.28 -1.82 -1.36; Si -0.48 1.69 -1.94; Si -0.12 -0.49 2.60; Si 2.67 0.40 0.14; Si 1.48 1.87 1.82; Si -2.23 -1.88 0.95; W -2.49 0.24 -2.02; Si -0.34 3.15 0.93; Si -1.39 1.47 2.63; W 1.79 2.64 -0.92; W 2.29 -0.55 2.36"}, "total_energies_over_the_lowest_site's_on_the_searches'_settings_eV": {"an_even_sample_of_the_places": [["2 Si, 1 W", 2.03], ["9 Si, 6 W", 3.05], ["1 Si, 2 W", 3.5], ["2 Si, 3 W", 4.63], ["8 Si, 3 W", 3.75], ["1 Si, 1 W", 3.96], ["2 Si, 3 W", 4.59], ["1 Si, 3 W", 4.31], ["6 Si, 3 W", 5.43], ["1 Si, 4 W", 5.13]], "one_period_of_the_chain": [{"from": "10 Si, 7 W", "site_eV": 1.48, "jump_Å": 3.4, "through": "4 Si, 4 W", "converged_saddle_eV": 4.81}, {"from": "4 Si, 1 W", "site_eV": 4.41, "jump_Å": 0.9, "through": "4 Si, 1 W", "top_eV": 4.81}, {"from": "2 Si, 3 W", "site_eV": 2.94, "jump_Å": 0.9, "saddle": "none on the potential"}, {"from": "5 Si, 4 W", "site_eV": 3.55, "jump_Å": 3.7, "through": "2 Si, 2 W", "top_eV": 4.68}, {"from": "4 Si, 2 W", "site_eV": 1.65, "jump_Å": 0.6, "saddle": "none on the potential"}, {"from": "1 Si, 2 W", "site_eV": 1.66, "jump_Å": 2.5, "through": "8 Si, 6 W", "rough_path's_top_eV": 2.07}, {"from": "3 Si, 2 W", "site_eV": 1.39, "jump_Å": 1.1, "through": "6 Si, 1 W", "rough_path's_top_eV": 1.74}, {"from": "7 Si, 6 W", "site_eV": 1.43, "jump_Å": 3.7, "through": "3 Si, 2 W", "rough_path's_top_eV": 3.8}, {"from": "6 Si, 1 W", "site_eV": 2.54, "jump_Å": 1.8, "through": "11 Si, 7 W", "rough_path's_top_eV": 3.04}, {"from": "9 Si, 7 W", "site_eV": 1.69, "jump_Å": 3.3, "through": "9 Si, 7 W", "rough_path's_top_eV": 2.62}, {"from": "7 Si, 6 W", "site_eV": 1.05, "jump_Å": 0.3, "through": "9 Si, 7 W", "top_eV": 1.02}, {"from": "7 Si, 7 W", "site_eV": 0.6, "jump_Å": 0.4, "saddle": "none on the potential"}, {"from": "9 Si, 6 W", "site_eV": 1.5, "jump_Å": 0.3, "through": "10 Si, 7 W", "rough_path's_top_eV": 2.6}]}}}, "cell 3": {"search": "On the potential, 220 starts, 100 shakes of the lower sites and 569 rough paths gave sites at 116 places over 1 Å apart, and 33 saddles. No saddles were found to join 20 of the paths that were refined, which count by their highest points. In its further search for the lowest site, 540 starts had the guest in a host atom's place, and that atom in a hole beside it.", "solution_energy_eV": {"r²SCAN": 4.11, "PBEsol": 4.03, "RPBE": 4.32}, "activation_energy_of_permeation_eV": {"r²SCAN": 8.34, "PBEsol": 8.18, "RPBE": 8.33}, "activation_energy_of_diffusion_eV": {"r²SCAN": 4.23, "PBEsol": 4.16, "RPBE": 4.0}, "r²SCAN": {"lowest_site": {"neighbours_Å": "Si 2.71, Si 2.84, Si 2.91, Si 2.97, Si 3.05, Si 3.07, Si 3.14, Si 3.21, Si 3.21, Si 3.25, Si 3.31, W 3.38, W 3.44, W 3.45, W 3.49, W 3.60, W 3.70, W 3.94", "charge_e": -0.15, "cell's_moment_μB": {"with_the_guest": 0.0, "glass_alone": 0.0}, "wavenumbers_per_cm": "203, 231, 261", "partial_volume_Å³": 27.7, "estimated_change_at_a_relaxed_volume_eV": -0.32, "host's_largest_move_Å": "Si 1.68", "without_the_guest": "the glass relaxes to another state, at +0.90 eV on the searches' settings", "atoms_near": "Si -2.12 -1.56 0.63; Si 0.11 1.60 -2.34; Si 0.76 0.21 2.81; Si 1.12 -2.11 -1.77; Si -0.37 2.95 0.69; Si 2.94 0.75 -0.43; Si 1.84 1.97 1.60; Si -2.89 1.37 0.17; Si -0.59 -1.70 2.66; Si 1.98 -2.52 0.53; Si -2.07 1.01 -2.37; W -2.38 0.30 2.37"}, "highest_saddle": {"neighbours_Å": "W 2.53, Si 2.72, Si 2.76, W 2.78", "charge_e": -0.17, "cell's_moment_μB": {"with_the_guest": 0.0, "glass_alone": 0.0}, "wavenumbers_per_cm": "161, 228, 261", "partial_volume_Å³": 35.4, "estimated_change_at_a_relaxed_volume_eV": -0.51, "host's_largest_move_Å": "Si 2.43", "without_the_guest": "the glass relaxes back", "atoms_near": "W 1.79 -1.38 1.15; Si -0.47 2.62 -0.55; Si 0.79 0.39 2.61; W 0.69 -1.80 -2.00; Si 2.72 1.05 -0.08; Si -0.66 -2.48 1.46; Si -3.01 -0.42 0.43; Si -1.51 -2.67 -0.83; Si -1.83 -0.71 2.57; W -2.36 -0.67 -2.14; W -0.57 1.43 -2.90; Si -1.27 2.59 1.69"}, "total_energies_over_the_lowest_site's_on_the_searches'_settings_eV": {"an_even_sample_of_the_places": [["1 Si, 3 W", 1.33], ["2 Si, 2 W", 1.9], ["5 Si, 5 W", 2.49], ["2 Si, 2 W", 2.54], ["3 Si, 1 W", 3.12], ["1 Si, 2 W", 3.44], ["2 Si, 2 W", 4.6], ["4 Si, 4 W", 4.94], ["5 Si, 2 W", 5.59], ["4 Si, 1 W", 5.96]], "one_period_of_the_chain": [{"from": "2 Si, 2 W", "site_eV": 5.13, "jump_Å": 0.3, "through": "2 Si, 2 W", "converged_saddle_eV": 4.43}, {"from": "2 Si, 4 W", "site_eV": 3.35, "jump_Å": 2.3, "through": "4 Si, 3 W", "rough_path's_top_eV": 3.64}, {"from": "5 Si, 3 W", "site_eV": 2.47, "jump_Å": 0.9, "through": "5 Si, 5 W", "rough_path's_top_eV": 3.41}, {"from": "6 Si, 7 W", "site_eV": 3.04, "jump_Å": 0.4, "saddle": "none on the potential"}, {"from": "3 Si, 5 W", "site_eV": 2.68, "jump_Å": 0.5, "through": "3 Si, 4 W", "top_eV": 2.83}, {"from": "3 Si, 4 W", "site_eV": 2.47, "jump_Å": 0.6, "through": "4 Si, 5 W", "top_eV": 3.13}, {"from": "4 Si, 3 W", "site_eV": 3.09, "jump_Å": 1.8, "through": "7 Si, 5 W", "rough_path's_top_eV": 3.19}, {"from": "11 Si, 7 W", "site_eV": 1.12, "jump_Å": 3.8, "through": "1 Si, 3 W", "rough_path's_top_eV": 4.48}, {"from": "2 Si, 2 W", "site_eV": 3.1, "jump_Å": 1.8, "through": "2 Si, 2 W", "rough_path's_top_eV": 3.87}, {"from": "2 Si, 2 W", "site_eV": 3.15, "jump_Å": 0.6, "through": "2 Si, 3 W", "top_eV": 3.59}, {"from": "7 Si, 3 W", "site_eV": 3.35, "jump_Å": 0.1, "through": "7 Si, 3 W", "top_eV": 3.47}, {"from": "4 Si, 3 W", "site_eV": 3.17, "jump_Å": 0.0, "through": "4 Si, 3 W", "top_eV": 3.14}, {"from": "4 Si, 3 W", "site_eV": 3.08, "jump_Å": 2.3, "through": "5 Si, 3 W", "rough_path's_top_eV": 3.93}, {"from": "3 Si, 2 W", "site_eV": 1.52, "jump_Å": 2.8, "through": "4 Si, 5 W", "rough_path's_top_eV": 2.18}, {"from": "9 Si, 8 W", "site_eV": 2.02, "jump_Å": 0.4, "through": "7 Si, 8 W", "top_eV": 2.29}, {"from": "8 Si, 8 W", "site_eV": 2.4, "jump_Å": 0.2, "through": "7 Si, 8 W", "top_eV": 2.29}, {"from": "7 Si, 6 W", "site_eV": 2.18, "jump_Å": 0.0, "saddle": "none on the potential"}, {"from": "7 Si, 8 W", "site_eV": 2.32, "jump_Å": 3.1, "through": "1 Si, 2 W", "converged_saddle_eV": 4.35}, {"from": "2 Si, 2 W", "site_eV": 5.0, "jump_Å": 0.1, "saddle": "none in DFT"}]}}}}, "doubts": ["Some of these results are doubtful; see the notes after them."], "notes_on_the_results": {"doubts": ["In cell 1, the guest at another site set off a fall of the glass's own, of 0.31 eV in r²SCAN on the searches' settings, so this cell isn't fully settled. Counted from that lower glass, the site was less deep. That glass's own saddles weren't calculated, so the activation energies are unsure by about as much as the fall.", "In cell 1, at the lowest site one of the host's Si atoms has moved 1.9 Å, to another place. The search can miss lower sites of that sort, and the way to this one wasn't calculated.", "In cell 1, a site of the chain moved over 1 Å from all its sites when DFT relaxed it, so the chain may not join there as it does on the potential.", "In cell 2, at the lowest site one of the host's Si atoms has moved 2.6 Å, to another place. The search can miss lower sites of that sort, and the way to this one wasn't calculated.", "In cell 3, at the lowest site one of the host's Si atoms has moved 1.7 Å, to another place. The search can miss lower sites of that sort, and the way to this one wasn't calculated.", "In cell 3, the motion across the highest saddle is chiefly that of the host's atoms, so the guest's own vibrations give a poor prefactor."]}, "run_times": ["r²SCAN relaxation of the glass alone, in VASP, 3 runs (108 atoms): 254 to 486 s each on 16 vCPUs (AMD EPYC).", "a map of the guest's sites and hops on the learned potential PET-MAD-S 1.6, 3 runs (109 atoms): 3,256 to 5,676 s each on 32 vCPUs (AMD EPYC, Intel Xeon).", "r²SCAN single points, relaxations and vibrations at the guest's sites, in VASP, 6 runs (109 atoms): 378 to 2,595 s each on 32 vCPUs (AMD EPYC, Intel Xeon).", "final r²SCAN single point without spin, in VASP, 12 runs (108 to 109 atoms): 565 to 1,197 s each on 32 vCPUs (AMD EPYC, Intel Xeon).", "final r²SCAN single point with spin, in VASP, 3 runs (108 atoms): 1,522 to 1,718 s each on 32 vCPUs (AMD EPYC, Intel Xeon).", "r²SCAN single points with and without spin, in VASP, 9 runs (108 to 109 atoms): 346 to 581 s each on 16 vCPUs (AMD EPYC, Intel Xeon).", "final PBEsol single point without spin, in VASP, 12 runs (108 to 109 atoms): 234 to 365 s each on 32 vCPUs (AMD EPYC, Intel Xeon).", "final RPBE single point without spin, in VASP, 12 runs (108 to 109 atoms): 289 to 630 s each on 32 vCPUs (AMD EPYC, Intel Xeon).", "r²SCAN relaxation of the glass with its guest taken out, in VASP, 34 runs (108 atoms): 416 to 1,292 s each on 16 vCPUs (AMD EPYC, Intel Xeon).", "r²SCAN single points, saddles and vibrations along the guest's chains of hops, in VASP, 3 runs (109 atoms): 5,242 to 17,460 s each on 32 vCPUs (AMD EPYC, Intel Xeon).", "the guest in the host's atoms' places, on the learned potential PET-MAD-S 1.6, 3 runs (109 atoms): 826 to 1,193 s each on 32 vCPUs (AMD EPYC, Intel Xeon).", "r²SCAN single points of the guest's gas or crystal, in VASP (1 atoms): 42 s on 16 vCPUs (AMD EPYC).", "PBEsol single points of the guest's gas or crystal, in VASP (1 atoms): 31 s on 16 vCPUs (AMD EPYC).", "RPBE single points of the guest's gas or crystal, in VASP (1 atoms): 34 s on 16 vCPUs (AMD EPYC)."]}